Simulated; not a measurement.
{"series": "Capture at the levels of Li_Ga–P_N in wurtzite GaN", "what_changes": "the charge", "about": "These values are gathered from the members' own records, and the series may have further members that aren't given here. A pair of members is compared in the methods that have both. The methods disagree on it if two put it in opposite orders, each by more than any stated margin, and it's otherwise too close to tell if one is within that margin. Signs are counted likewise. A percentage is null where the mean size is within the margin. Agreement between methods doesn't show that they're right.", "quantities": [{"quantity": "the level above the valence band, in eV", "methods_and_checks": ["DFT, in supercells of 120 to 224 sites, with the screened hybrid HSE06, r²SCAN with 1/ε∞ of exact exchange (DD-r²SCAN), the middle-range hybrid HISS and plain r²SCAN. Each has its own band edges and its own curves, along the line between the two charges' minima. A small v is a vacancy. HSE06's levels passed their lab check, missing 55 measured ones, mostly in Si, Ge and GaN, by 0.13 eV on average (10% of the gap), while HISS's and r²SCAN's failed it. HSE06's differences within a host missed by 0.14 eV, nearly their own mean size, its only three in oxides were about 0.4 eV too shallow, and no gate oxide or silicon nitride was checked."], "members": [{"member": "(+1/0)", "note": "+1 is never the stable charge. 0 is never the stable charge.", "HSE06": 1.08, "DD-r²SCAN": 1.32, "HISS": 1.45, "r²SCAN": 0.59}, {"member": "(0/-1)", "note": "0 is never the stable charge. Its own record has further notes.", "HSE06": 1.23, "DD-r²SCAN": 1.25, "HISS": 1.44, "r²SCAN": 0.53}, {"member": "(-1/-2)", "HSE06": 1.93, "DD-r²SCAN": 2.17, "HISS": 2.27, "r²SCAN": 1.5}], "agreement": {"margin": 0.03, "all methods": {"on_each_member's_sign": {"agree": 3, "disagree": 0}}, "DD-r²SCAN against HSE06": {"on_each_member's_sign": {"agree": 3, "disagree": 0}, "mean_difference": 0.167, "mean_absolute_difference_as_percent_of_the_mean_size": 11.8, "mean_absolute_difference_in_changes_between_members_as_percent_of_their_mean_size": 25.9}, "HISS against HSE06": {"on_each_member's_sign": {"agree": 3, "disagree": 0}, "on_each_pair's_order": {"disagree": 0}, "mean_difference": 0.307, "mean_absolute_difference_as_percent_of_the_mean_size": 21.7, "mean_absolute_difference_in_changes_between_members_as_percent_of_their_mean_size": 18.8}, "r²SCAN against HSE06": {"on_each_member's_sign": {"agree": 3, "disagree": 0}, "mean_absolute_difference_as_percent_of_the_mean_size": 38.2, "mean_absolute_difference_in_changes_between_members_as_percent_of_their_mean_size": 31.8}}}, {"quantity": "the mean of the two charges' relaxation energies, in eV", "methods_and_checks": ["DFT, in supercells of 120 to 224 sites, with the screened hybrid HSE06, r²SCAN with 1/ε∞ of exact exchange (DD-r²SCAN), the middle-range hybrid HISS and plain r²SCAN. Each has its own band edges and its own curves, along the line between the two charges' minima. A small v is a vacancy. These missed their lab check: 20 in HSE06, mostly in GaN, were too large by 0.17 eV on average (53% of their mean), as an offset and not a factor, though changes within a host were good to 28%."], "members": [{"member": "(+1/0)", "note": "+1 is never the stable charge. 0 is never the stable charge.", "HSE06": 0.75, "DD-r²SCAN": 0.79, "HISS": 0.89, "r²SCAN": 0.62}, {"member": "(0/-1)", "note": "0 is never the stable charge. Its own record has further notes.", "HSE06": 1.45, "DD-r²SCAN": 1.53, "HISS": 1.84, "r²SCAN": 1.17}, {"member": "(-1/-2)", "HSE06": 0.5, "DD-r²SCAN": 0.52, "HISS": 0.59, "r²SCAN": 0.43}], "agreement": {"margin": 0.03, "all methods": {"on_each_member's_sign": {"agree": 3, "disagree": 0}, "on_each_pair's_order": {"agree": 3, "disagree": 0}}, "DD-r²SCAN against HSE06": {"on_each_member's_sign": {"agree": 3, "disagree": 0}, "on_each_pair's_order": {"agree": 3, "disagree": 0}, "mean_difference": 0.0467, "mean_absolute_difference_as_percent_of_the_mean_size": 5.2, "mean_absolute_difference_in_changes_between_members_as_percent_of_their_mean_size": 6.3}, "HISS against HSE06": {"on_each_member's_sign": {"agree": 3, "disagree": 0}, "on_each_pair's_order": {"agree": 3, "disagree": 0}, "mean_difference": 0.207, "mean_absolute_difference_as_percent_of_the_mean_size": 23.0, "mean_absolute_difference_in_changes_between_members_as_percent_of_their_mean_size": 31.6}, "r²SCAN against HSE06": {"on_each_member's_sign": {"agree": 3, "disagree": 0}, "on_each_pair's_order": {"agree": 3, "disagree": 0}, "mean_difference": -0.16, "mean_absolute_difference_as_percent_of_the_mean_size": 17.8, "mean_absolute_difference_in_changes_between_members_as_percent_of_their_mean_size": 22.1}}}, {"quantity": "the classical barrier to capturing an electron, in eV, where the level is in the gap and the curves give one under 2.5", "methods_and_checks": ["DFT, in supercells of 120 to 224 sites, with the screened hybrid HSE06, r²SCAN with 1/ε∞ of exact exchange (DD-r²SCAN), the middle-range hybrid HISS and plain r²SCAN. Each has its own band edges and its own curves, along the line between the two charges' minima. A small v is a vacancy. These missed their lab check: half of 16 in HSE06 were 0.12 to 2.3 eV where the measured activation energy is under 0.09, so a high one doesn't show that the real capture is slow."], "members": [{"member": "(+1/0)", "note": "+1 is never the stable charge. 0 is never the stable charge."}, {"member": "(0/-1)", "note": "0 is never the stable charge. Its own record has further notes.", "HSE06": 0.01, "DD-r²SCAN": 0.0, "HISS": 0.0, "r²SCAN": 0.01}, {"member": "(-1/-2)", "r²SCAN": 0.09}]}, {"quantity": "the classical barrier to capturing a hole, in eV, where the level is in the gap and the curves give one under 2.5", "methods_and_checks": ["DFT, in supercells of 120 to 224 sites, with the screened hybrid HSE06, r²SCAN with 1/ε∞ of exact exchange (DD-r²SCAN), the middle-range hybrid HISS and plain r²SCAN. Each has its own band edges and its own curves, along the line between the two charges' minima. A small v is a vacancy. These missed their lab check: half of 16 in HSE06 were 0.12 to 2.3 eV where the measured activation energy is under 0.09, so a high one doesn't show that the real capture is slow."], "members": [{"member": "(+1/0)", "note": "+1 is never the stable charge. 0 is never the stable charge. DD-r²SCAN's, HISS's and r²SCAN's rest on an extended curve.", "HSE06": 0.09, "r²SCAN": 0.0}, {"member": "(0/-1)", "note": "0 is never the stable charge. Its own record has further notes. HSE06's is not found, as the level stops moving."}, {"member": "(-1/-2)", "note": "HSE06's, DD-r²SCAN's, HISS's and r²SCAN's rest on an extended curve."}]}]}